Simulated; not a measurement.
{"formula": "CdC6O4Cl2·3H2O", "space_group": "C2/c", "property": "band gap", "method": {"name": "HSE06, without phonons or spin–orbit coupling, but for the values that name the coupling", "program": "dft", "known_error": "In our tests on 150 semiconductors to which it gave 1 to 4 eV, HSE06 missed the measured gap by 0.3 eV on average, and was up to about 1 eV too narrow in ionic ones."}, "notes": ["HSE06's band edges were sought on its k-mesh, at points where the ground state's bands lie at or near their edges, and where its own levels pointed to a narrower gap. So a place that symmetry doesn't fix is usually taken from those bands, and is only rough.", "Coordinates of k are in the reciprocal axes of the conventional cell."], "structure": {"cell": {"a": 4.727, "b": 14.462, "c": 14.026, "beta": 91.37}, "sites": [["Cd", "4e", 0, 0.1089, 0.25], ["H", "8f", 0.1015, 0.4981, 0.8552], ["H", "8f", 0.1243, 0.2004, 0.7896], ["H", "8f", 0.184, 0.0706, 0.6929], ["C", "8f", 0.0369, 0.3197, 0.4813], ["C", "8f", 0.0624, 0.2462, 0.4178], ["C", "8f", 0.2006, 0.325, 0.5655], ["O", "4e", 0, 0.8385, 0.25], ["O", "8f", 0.0995, 0.2331, 0.1533], ["O", "8f", 0.1644, 0.3837, 0.6298], ["O", "8f", 0.2155, -0.0065, 0.173], ["Cl", "8f", 0.2239, 0.4014, 0.0405]], "relaxed_in": "r²SCAN+rVV10", "starting_structure": "a calculated one from the Materials Cloud three-dimensional crystals database, as copied in the data set Massive Atomic Diversity"}, "values": {"band_gap_eV": 2.11, "gap_type": "indirect", "valence_top_at": "zone-boundary point k = (0.5, 0.5, −0.5)", "conduction_bottom_at": "zone-boundary point k = (0, 1, 0)", "least_direct_gap_eV": 2.25, "least_direct_gap_at": "near k = (0.33, 1, −0.17)", "band_gap_with_spin_orbit_eV": 2.11}, "ground_state": {"method": "r²SCAN+rVV10", "program": "dft", "energy_above_hull_meV_per_atom": 218, "band_gap_eV": 1.37, "magnetic_order": "none"}, "notes_on_the_results": {"notes": ["Spin–orbit coupling doesn't change the gap in r²SCAN on this structure, and so is taken not to change HSE06's."]}, "run_times": {"this_property": ["HSE06 single point with band energies (44 atoms, 45 k-points, bands at 7 k-points): 46 s on 32 vCPUs (AMD EPYC).", "r²SCAN single point, 2 runs (44 atoms): 7 s (24 k-points) and 13 s (80 k-points) on 16 vCPUs (AMD EPYC).", "r²SCAN single point with band energies, 3 runs (44 atoms, 24 k-points): from 9 s (bands at 8 k-points) to 18 s (bands at 56 k-points) on 16 vCPUs, summing to 41 s.", "r²SCAN+SOC single point with band energies (44 atoms, 24 k-points, with a search for the band edges over many further k-points): 43 s on 16 vCPUs (AMD EPYC).", "Together these used 52 vCPU-minutes.", "Of these, the runs added for a study of the band edges with spin–orbit coupling (methods run: r²SCAN, r²SCAN+SOC) used 28 vCPU-minutes.", "A calculation may also rest on runs that weren't added for it."]}}